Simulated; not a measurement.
{"formula": "NH4BPO4F", "space_group": "P2_13", "property": "electric field gradients and quadrupole couplings", "method": {"name": "r²SCAN", "program": "dft", "known_error": "In our tests on 74 crystals, 83 quadrupole couplings of various elements lay typically 10% from the measured ones, and within 25% four times in five, though small ones can be far off."}, "notes": ["The gradients are for atoms at rest. Vzz is the tensor's principal value of largest size. A coupling is the size of eQVzz/h, for the isotope's tabulated quadrupole moment Q (Stone, IAEA, INDC(NDS)-0833, 2021). A site's number counts its element's sites in the structure's order.", "Our tests had no ²H, and no ¹⁴N in a molecule. Where water or a CH₃, NH₃ or NH₄ group turns, a measured coupling is an average, and can be far smaller.", "The remaining notes are on the crystal's structure and ground state.", "The gap in r²SCAN is typically 20 to 30% too narrow, by our tests."], "structure": {"cell": {"a": 7.619}, "sites": [["N", "4a", 0.1187, 0.1187, 0.1187], ["H", "4a", 0.1959, 0.1959, 0.1959], ["H", "12b", -0.0104, 0.151, 0.1424], ["B", "4a", 0.3828, 0.3828, 0.3828], ["P", "4a", 0.8524, 0.8524, 0.8524], ["O", "4a", 0.7391, 0.7391, 0.7391], ["O", "12b", 0.0475, 0.7949, 0.8643], ["F", "4a", 0.4888, 0.4888, 0.4888]], "relaxed_in": "r²SCAN", "starting_structure": "a measured one from the Crystallography Open Database"}, "values": {"sites": {"N": {"Vzz_1e21_V_per_m2": 0.183, "asymmetry": 0.0, "isotope": "14N", "quadrupole_coupling_size_MHz": 0.091, "highest_NQR_line_MHz": 0.068}, "H1": {"Vzz_1e21_V_per_m2": 3.33, "asymmetry": 0.0, "isotope": "2H", "quadrupole_coupling_size_MHz": 0.23, "highest_NQR_line_MHz": 0.173}, "H2": {"Vzz_1e21_V_per_m2": 2.88, "asymmetry": 0.01, "isotope": "2H", "quadrupole_coupling_size_MHz": 0.199, "highest_NQR_line_MHz": 0.149}, "B": {"Vzz_1e21_V_per_m2": 0.146, "asymmetry": 0.0, "Vzz_axis": "along ⟨111⟩ (towards a neighbouring F)", "isotope": "11B", "quadrupole_coupling_size_MHz": 0.143, "highest_NQR_line_MHz": 0.071}, "P": {"Vzz_1e21_V_per_m2": -3.43, "asymmetry": 0.0}, "O1": {"Vzz_1e21_V_per_m2": 7.57, "asymmetry": 0.0, "isotope": "17O", "quadrupole_coupling_size_MHz": 4.69, "highest_NQR_line_MHz": 1.41}, "O2": {"Vzz_1e21_V_per_m2": 11.4, "asymmetry": 0.5, "isotope": "17O", "quadrupole_coupling_size_MHz": 7.06, "highest_NQR_line_MHz": 2.03}, "F": {"Vzz_1e21_V_per_m2": 14.7, "asymmetry": 0.0}}}, "ground_state": {"method": "r²SCAN", "program": "dft", "energy_above_hull_meV_per_atom": 0, "magnetic_order": "none"}, "notes_on_the_results": {"notes": ["Among the atoms of B, Vzz lies along 4 different directions.", "By Löwdin's projections, B's p orbital along the axis of Vzz holds 0.53 electrons, and the two across it 0.58 each on average. These counts move charge from anions to cations, so they compare only between sites with like neighbours, and to about 0.03 electron. In our tests an imbalance of under 0.2 electron followed the gradient poorly."]}, "run_times": {"this_property": ["r²SCAN single point with electric field gradients (48 atoms, 5×5×5 k-mesh): 9 s on 16 vCPUs (AMD EPYC).", "r²SCAN single point (48 atoms, 5×5×5 k-mesh): 13 s on 16 vCPUs (AMD EPYC).", "Together these used 5.9 vCPU-minutes."]}}